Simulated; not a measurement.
{"formula": "RbYbP4O12", "space_group": "P2_1/c", "property": "Bader charges", "method": {"name": "r²SCAN, with Bader's analysis of the density", "program": "our DFT code", "known_error": "In our tests on over 100 crystals, our DFT code's and VASP's mean charges of an element differed by 0.01 e in the median, and by about 0.3 e at most, in perchlorates, where our DFT code's match a calculation with all the electrons."}, "notes": ["Sites are numbered by element in the order of the structure's list, and are given only where an element's atoms differ by 0.05 e or more.", "A Bader charge is not an oxidation state: in a salt it's usually smaller, and in an alloy it also counts how the atoms share the space.", "Our own script averages the atoms' charges, and gives any maximum of the density on a bond between two like atoms of a non-metal or metalloid to those atoms.", "The values leave out spin–orbit coupling.", "The remaining notes are on the crystal's structure and ground state.", "r²SCAN binds trivalent Yb too weakly, by about 0.6 eV for each Yb atom beyond its usual error, and divalent YbCl₂ by 0.4, in our tests against measurement. It also puts Yb's filled 4f levels too high, which narrows the gap of a compound of divalent Yb or closes it.", "Beside the open 4f shell of trivalent Ce, Eu or Yb, the gap in r²SCAN usually opens at the 4f levels, and was 4 to 8 times too narrow in our tests on five oxides.", "With spin–orbit coupling a gap in r²SCAN is usually too narrow, so it needn't be nearer the real one than the gap without.", "r²SCAN can choose the wrong magnetic order, or give one to a crystal that really has none."], "caution": "The crystal's structure or ground state is in some doubt; see the notes after the results.", "values": {"mean_charges_e": {"Rb": 0.91, "Yb": 2.35, "P": 3.87, "O": -1.56}, "charges_of_unlike_sites_e": {"O1": -1.59, "O2": -1.55, "O3": -1.55, "O4": -1.6, "O5": -1.54, "O6": -1.61, "O7": -1.61, "O8": -1.54, "O9": -1.54, "O10": -1.54, "O11": -1.54, "O12": -1.55}, "mean_basin_volumes_Å3": {"Rb": 26.7, "Yb": 11.8, "P": 2.9, "O": 15.4}}, "structure": {"cell": {"a": 10.23, "b": 8.811, "c": 12.694, "beta": 124.17}, "sites": [["Rb", "4e", 0.2344, 0.0619, 0.0434], ["Yb", "4e", 0.3159, 0.727, 0.8169], ["P", "4e", 0.0246, 0.0244, 0.2791], ["P", "4e", 0.1988, 0.6123, 0.024], ["P", "4e", 0.3261, 0.1712, 0.3679], ["P", "4e", 0.3892, 0.0919, 0.7419], ["O", "4e", 0.0369, 0.5511, 0.9001], ["O", "4e", 0.0725, 0.5859, 0.7173], ["O", "4e", 0.1347, 0.5938, 0.3022], ["O", "4e", 0.155, 0.157, 0.3447], ["O", "4e", 0.1638, 0.7147, 0.0986], ["O", "4e", 0.2676, 0.0472, 0.5962], ["O", "4e", 0.2798, 0.2101, 0.7554], ["O", "4e", 0.2988, 0.671, 0.9822], ["O", "4e", 0.3709, 0.0265, 0.3358], ["O", "4e", 0.4237, 0.5425, 0.3246], ["O", "4e", 0.4303, 0.2442, 0.4942], ["O", "4e", 0.4759, 0.6768, 0.7433]], "relaxed_in": "r²SCAN", "starting_structure": "a measured one from the Crystallography Open Database"}, "ground_state": {"method": "r²SCAN", "program": "our DFT code", "energy_above_hull_meV_per_atom": 0, "magnetic_order": "ferromagnetic", "kind_of_order_is_decided_in_this_method": false}, "notes_on_the_results": {"notes": ["The remaining notes are on the crystal's structure and ground state.", "The magnetic order is undecided, since the lowest states are too close to rank with confidence.", "The ground state's band edges weren't searched for again with spin–orbit coupling, so its gap with that may be too wide."]}, "run_times": {"this_property": ["Our DFT code, r²SCAN single point with Bader charges, with its SCF unconverged (72 atoms, 48 k-points, spin-polarised): 9.9 min on 16 vCPUs (AMD EPYC).", "Our DFT code, r²SCAN single point with Bader charges (72 atoms, 48 k-points, spin-polarised): 14 min on 32 vCPUs (Intel Xeon).", "Together these used 10 vCPU-hours."]}}